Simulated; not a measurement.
{"material": "amorphous SiO₂/largely crystalline HfO₂ with an oxide layer of 50% B and 50% La", "family": "dipole layers between amorphous silica and largely crystalline hafnia", "design": {"dopant": "B", "codopant": "La", "share": 50}, "added_cations_1e14_per_cm2": {"B": 3.63, "La": 3.63}, "method": "Learned potentials made this structure. NEP89 quenched the two films, and PET-MAD relaxed them, and then, with every mass set to 25 u, melted the middle of the stack at 5000 K, held it at 3200 K for 4.5 ps, cooled it to 1400 K in 9 ps and then to 100 K, and relaxed it. r²SCAN at 500 eV (PAW, Γ point, dipole correction) then relaxed it for up to 12 steps, towards 0.12 eV/Å. Atoms tagged 0 stayed where the potentials put them, and those tagged 2 moved as one body. The undoped stacks' and crystalline oxides' values were calculated beforehand in the DFT code, with the same PAW files. A threshold shift is the vacuum step of a blank, which is the same stack with a layer of HfO₂, less this stack's.", "check_against_measurements": "This method missed its check: for six elements, differences between mean shifts were 0.32 V off, where 0.25 was allowed and predicting no change gives 0.44. That supports a large change's direction, and not its size. The other quantities are unchecked.", "limits": "There is no silicon channel, gate metal or fixed charge, and the layer was put at the interface by hand. The potentials have no explicit long-range electrostatics. PET-MAD's energies favour large dipoles more than r²SCAN's do, so it probably exaggerates differences between layers. The slab's free faces can set its gap. The melt's height is fixed by an assumed volume for each oxide, which the added thickness mostly repeats.", "note": "This is one small glass. Its step scatters from glass to glass by 0.6 to 1.2 V, depending on the layer, so only the mean of many is a prediction. A state's shares are as the DFT code divides it among the atoms, and another division would give other shares.", "zero_of_the_shifts": "The blank only adds HfO₂ to HfO₂, which should shift nothing, yet its vacuum step lies 0.26 ± 0.05 V from that of the stack with no layer, for an unknown cause. So the zero of these shifts is unsure by about that much, and those from the blank were mostly more negative than the measured ones.", "threshold_shift_of_all_cells_V": {"mean": -0.439, "standard_error": 0.071, "cells": 127, "mean_from_the_stack_with_no_layer": -0.179}, "r2SCAN": {"vacuum_step_hafnia_less_silica_eV": -1.255, "slab_gap_eV": 3.966, "highest_filled_state_shares": {"O": 0.92, "Si": 0.03, "Hf": 0.01, "B": 0.0, "La": 0.04}, "lowest_empty_state_shares": {"O": 0.39, "Si": 0.0, "Hf": 0.6, "B": 0.0, "La": 0.0}, "threshold_shift_V": -0.6, "largest_force_left_eV_per_angstrom": 0.083, "dopants": {"B": {"effective_coordination_number": 2.98, "oxygen_bond_angstrom": 1.369, "share_of_its_oxygens_on_Si": 0.18, "share_of_its_oxygens_on_Hf": 0.73}, "La": {"effective_coordination_number": 5.36, "oxygen_bond_angstrom": 2.438, "share_of_its_oxygens_on_Si": 0.35, "share_of_its_oxygens_on_Hf": 0.75}}, "Si_O_Si_bridges": 42, "oxygens_on_one_Si": 12, "O_O_bonds": 0}, "structure_from_the_learned_potentials": {"cell_angstrom": [10.5, 10.5, 29.0], "elements": "O O O O O O O O O O Si O O Si O Si O Si Si Si O O Si O Si Si O O O O O O O O O Si Si Si Si O O O O Si Si Si Si O O O O O O Si O Si Si Si O Si Si O O O Si O O O O O O O Hf O O Hf O O O Hf Hf O Hf O Hf Hf Hf Hf O Hf O O Hf O O O Hf Hf Hf O O O O O O O O O O O O Hf Hf O Hf Hf O O O Hf O O Hf O O O O O Hf O O O O O O Hf O O Hf O O O O Hf O B B O O La O O O O O B La O O La La O B O", "tags": "00000010100110011001011100111000000101111111001101010010101110101011111111121122221111221121212211222221111222121122121111112121212212212211222211111111111111111111", "positions_angstrom": [[5.554, 1.892, 6.187], [6.562, 4.452, 5.679], [10.26, 9.547, 7.625], [0.335, 1.472, 8.743], [4.855, 10.169, 7.552], [3.696, 0.195, 5.211], [9.448, 4.341, 11.759], [0.95, 10.071, 5.298], [0.177, 9.336, 16.623], [6.982, 8.707, 7.653], [5.445, 3.518, 6.482], [7.629, 7.724, 14.802], [2.274, 0.145, 12.368], [2.313, 3.588, 6.115], [0.058, 5.784, 7.89], [3.745, 6.592, 9.47], [2.723, 3.81, 11.623], [0.138, 5.9, 6.276], [1.889, 1.726, 8.347], [3.631, 10.18, 13.25], [4.656, 7.613, 8.457], [2.159, 6.893, 9.232], [7.697, 6.51, 13.74], [7.885, 3.664, 9.667], [2.177, 0.62, 5.671], [10.296, 10.442, 8.953], [7.271, 3.158, 12.328], [1.362, 8.188, 12.149], [9.172, 1.907, 11.3], [8.821, 9.131, 5.594], [3.919, 3.954, 6.024], [5.776, 3.847, 8.071], [0.394, 7.495, 5.926], [2.238, 0.575, 7.28], [6.264, 9.827, 5.411], [6.135, 9.57, 11.327], [7.304, 8.705, 6.039], [1.087, 9.673, 11.675], [0.814, 5.926, 9.325], [8.878, 6.787, 12.644], [8.889, 10.378, 9.734], [6.431, 5.693, 10.09], [4.341, 6.838, 11.003], [2.693, 3.792, 9.988], [7.601, 5.665, 6.122], [6.919, 4.729, 8.875], [8.856, 0.317, 11.312], [3.754, 4.862, 13.442], [7.612, 5.646, 7.744], [3.743, 4.925, 9.374], [9.173, 5.46, 5.675], [7.36, 0.009, 11.845], [2.057, 3.175, 7.663], [10.387, 9.056, 6.082], [10.081, 10.207, 12.181], [5.102, 0.3, 6.068], [5.958, 6.636, 11.327], [5.566, 8.991, 8.417], [1.222, 4.416, 9.739], [0.973, 0.276, 16.781], [8.385, 3.305, 11.166], [7.103, 7.134, 5.584], [5.006, 3.498, 11.945], [1.957, 2.213, 5.249], [10.036, 5.857, 12.01], [1.336, 4.87, 5.765], [5.767, 9.802, 9.779], [6.701, 8.057, 11.294], [2.804, 2.177, 9.639], [10.347, 6.441, 10.508], [0.94, 9.869, 10.027], [4.801, 9.745, 12.17], [4.25, 4.203, 15.346], [2.323, 10.268, 17.684], [8.189, 9.975, 19.152], [1.296, 7.259, 22.256], [1.234, 1.586, 20.183], [8.294, 2.012, 20.021], [8.296, 5.893, 23.732], [10.046, 4.594, 23.361], [4.799, 2.01, 22.26], [4.799, 5.89, 23.729], [10.134, 5.812, 19.662], [4.693, 4.654, 19.563], [5.478, 0.806, 15.818], [6.51, 0.485, 19.619], [6.544, 9.842, 23.358], [6.549, 4.597, 23.359], [6.074, 4.18, 16.741], [5.035, 3.078, 18.275], [6.545, 8.37, 21.967], [1.34, 4.645, 19.407], [1.295, 2.008, 22.261], [1.291, 7.037, 20.094], [1.295, 8.699, 23.782], [8.294, 0.641, 23.736], [4.938, 8.314, 18.196], [9.997, 0.426, 19.644], [10.044, 9.844, 23.36], [3.047, 3.12, 21.975], [10.046, 3.12, 21.973], [8.293, 8.7, 23.779], [4.8, 3.45, 23.786], [4.379, 0.814, 14.146], [3.979, 6.222, 15.727], [4.81, 9.859, 19.426], [3.126, 7.52, 18.33], [4.793, 0.641, 23.731], [10.046, 8.37, 21.969], [3.046, 8.371, 21.969], [9.633, 3.34, 15.703], [8.296, 7.258, 22.254], [2.99, 5.777, 19.571], [3.083, 2.396, 18.467], [4.795, 7.258, 22.255], [3.047, 4.594, 23.362], [0.704, 9.458, 19.512], [1.297, 5.889, 23.73], [9.362, 3.963, 19.024], [6.457, 5.842, 19.664], [2.209, 3.879, 15.29], [6.532, 7.112, 18.061], [1.177, 8.171, 18.034], [4.853, 1.815, 20.137], [8.297, 3.451, 23.786], [9.998, 7.03, 18.051], [10.044, 5.841, 21.774], [3.293, 8.96, 14.214], [8.296, 2.007, 22.261], [7.204, 1.525, 15.345], [1.296, 3.448, 23.789], [3.039, 0.592, 21.775], [8.279, 6.624, 20.165], [3.046, 5.843, 21.775], [10.042, 0.592, 21.776], [2.969, 0.786, 19.527], [4.796, 8.698, 23.782], [6.543, 0.592, 21.775], [7.602, 3.51, 15.538], [4.378, 2.402, 16.353], [1.293, 0.64, 23.734], [6.548, 5.842, 21.772], [6.549, 3.121, 21.972], [3.045, 9.845, 23.36], [6.22, 1.447, 17.933], [6.047, 3.413, 12.823], [3.832, 4.069, 12.363], [1.749, 6.795, 16.377], [1.231, 1.288, 15.592], [8.209, 8.412, 16.815], [8.008, 5.162, 14.553], [4.885, 7.124, 20.115], [0.013, 1.151, 17.834], [6.33, 6.126, 12.821], [0.677, 5.476, 13.081], [8.247, 3.295, 19.401], [1.079, 3.361, 17.389], [7.02, 3.86, 19.237], [5.876, 3.529, 14.174], [2.376, 6.979, 13.816], [0.626, 3.077, 13.941], [5.765, 9.462, 16.753], [2.905, 6.099, 16.589], [3.084, 5.046, 17.511]]}, "structure_after_r2SCAN": {"cell_angstrom": [10.5, 10.5, 29.0], "elements": "O O O O O O O O O O Si O O Si O Si O Si Si Si O O Si O Si Si O O O O O O O O O Si Si Si Si O O O O Si Si Si Si O O O O O O Si O Si Si Si O Si Si O O O Si O O O O O O O Hf O O Hf O O O Hf Hf O Hf O Hf Hf Hf Hf O Hf O O Hf O O O Hf Hf Hf O O O O O O O O O O O O Hf Hf O Hf Hf O O O Hf O O Hf O O O O O Hf O O O O O O Hf O O Hf O O O O Hf O B B O O La O O O O O B La O O La La O B O", "tags": "00000010100110011001011100111000000101111111001101010010101110101011111111121122221111221121212211222221111222121122121111112121212212212211222211111111111111111111", "positions_angstrom": [[5.554, 1.892, 6.187], [6.562, 4.452, 5.679], [10.26, 9.547, 7.625], [0.335, 1.472, 8.743], [4.855, 10.169, 7.552], [3.696, 0.195, 5.211], [9.396, 4.378, 11.713], [0.95, 10.071, 5.298], [-0.046, 9.355, 16.414], [6.982, 8.707, 7.653], [5.445, 3.518, 6.482], [7.451, 7.896, 14.607], [2.241, 0.164, 12.267], [2.313, 3.588, 6.115], [0.058, 5.784, 7.89], [3.722, 6.601, 9.441], [2.687, 3.856, 11.612], [0.138, 5.9, 6.276], [1.889, 1.726, 8.347], [3.575, 10.225, 13.177], [4.656, 7.613, 8.457], [2.138, 6.905, 9.216], [7.603, 6.598, 13.672], [7.862, 3.644, 9.651], [2.177, 0.62, 5.671], [10.296, 10.442, 8.953], [7.225, 3.222, 12.325], [1.291, 8.202, 12.102], [9.124, 1.928, 11.326], [8.821, 9.131, 5.594], [3.919, 3.954, 6.024], [5.776, 3.847, 8.071], [0.394, 7.495, 5.926], [2.238, 0.575, 7.28], [6.264, 9.827, 5.411], [6.104, 9.573, 11.314], [7.304, 8.705, 6.039], [1.047, 9.689, 11.636], [0.796, 5.943, 9.319], [8.813, 6.818, 12.597], [8.877, 10.411, 9.718], [6.425, 5.704, 10.066], [4.311, 6.854, 10.966], [2.67, 3.81, 9.972], [7.601, 5.665, 6.122], [6.919, 4.729, 8.875], [8.818, 0.334, 11.296], [3.712, 5.033, 13.366], [7.612, 5.646, 7.744], [3.72, 4.934, 9.348], [9.173, 5.46, 5.675], [7.326, 0.017, 11.83], [2.057, 3.175, 7.663], [10.387, 9.056, 6.082], [10.051, 10.228, 12.15], [5.102, 0.3, 6.068], [5.922, 6.657, 11.275], [5.566, 8.991, 8.417], [1.196, 4.432, 9.738], [0.753, 0.293, 16.586], [8.338, 3.322, 11.162], [7.103, 7.134, 5.584], [4.986, 3.687, 11.869], [1.957, 2.213, 5.249], [9.97, 5.899, 11.958], [1.336, 4.87, 5.765], [5.745, 9.826, 9.769], [6.684, 8.066, 11.236], [2.781, 2.188, 9.65], [10.294, 6.476, 10.462], [0.93, 9.854, 9.997], [4.764, 9.701, 12.157], [4.127, 4.324, 15.262], [2.073, 10.267, 17.521], [7.914, 10.031, 18.955], [1.001, 7.298, 22.065], [0.957, 1.628, 19.988], [8.021, 2.054, 19.84], [8.0, 5.932, 23.54], [9.751, 4.633, 23.169], [4.503, 2.049, 22.068], [4.503, 5.93, 23.537], [9.834, 5.847, 19.472], [4.414, 4.694, 19.46], [5.332, 0.916, 15.696], [6.227, 0.501, 19.438], [6.249, 9.882, 23.167], [6.253, 4.636, 23.168], [5.897, 4.291, 16.679], [4.774, 3.138, 18.152], [6.249, 8.409, 21.775], [1.055, 4.705, 19.218], [1.0, 2.047, 22.069], [0.985, 7.075, 19.908], [0.999, 8.738, 23.59], [7.998, 0.68, 23.544], [4.643, 8.357, 17.957], [9.727, 0.488, 19.442], [9.748, 9.884, 23.168], [2.752, 3.159, 21.783], [9.751, 3.159, 21.781], [7.998, 8.739, 23.587], [4.504, 3.489, 23.594], [4.296, 0.928, 13.987], [3.805, 6.348, 15.723], [4.536, 9.886, 19.217], [2.835, 7.551, 18.18], [4.497, 0.68, 23.539], [9.751, 8.409, 21.778], [2.75, 8.41, 21.777], [9.503, 3.401, 15.538], [8.0, 7.297, 22.062], [2.716, 5.813, 19.414], [2.828, 2.391, 18.267], [4.5, 7.298, 22.063], [2.752, 4.633, 23.17], [0.385, 9.491, 19.32], [1.001, 5.928, 23.538], [9.081, 3.988, 18.804], [6.169, 5.902, 19.475], [2.099, 3.937, 15.128], [6.248, 7.196, 17.887], [0.901, 8.189, 17.868], [4.574, 1.846, 19.961], [8.001, 3.49, 23.594], [9.706, 7.068, 17.868], [9.748, 5.88, 21.582], [3.193, 9.062, 14.195], [8.001, 2.047, 22.069], [7.064, 1.631, 15.275], [1.0, 3.487, 23.597], [2.743, 0.631, 21.583], [7.989, 6.67, 19.979], [2.751, 5.882, 21.583], [9.746, 0.631, 21.584], [2.7, 0.81, 19.344], [4.5, 8.738, 23.591], [6.248, 0.632, 21.583], [7.473, 3.61, 15.49], [4.212, 2.507, 16.2], [0.998, 0.679, 23.542], [6.252, 5.882, 21.58], [6.253, 3.16, 21.78], [2.749, 9.885, 23.168], [5.982, 1.531, 17.796], [5.995, 3.547, 12.773], [3.799, 4.218, 12.305], [1.495, 6.738, 16.276], [1.056, 1.294, 15.398], [7.965, 8.482, 16.677], [7.879, 5.321, 14.601], [4.598, 7.178, 19.923], [-0.219, 1.171, 17.624], [6.271, 6.144, 12.764], [0.621, 5.521, 13.007], [7.969, 3.336, 19.234], [0.841, 3.402, 17.21], [6.747, 3.918, 19.136], [5.786, 3.641, 14.116], [2.25, 7.055, 13.803], [0.545, 3.107, 13.757], [5.549, 9.561, 16.611], [2.693, 6.128, 16.52], [2.895, 5.039, 17.388]]}, "run_times": ["melt and quench of 2 cells with the learned potential PET-MAD, 64 runs (164 atoms): 2,577 to 6,967 s each on 4 vCPUs (AMD EPYC, Intel Xeon).", "r²SCAN relaxation, 128 runs (164 atoms): 108 to 1,309 s each on 16 vCPUs (AMD EPYC, Intel Xeon).", "HSE06 single point, 4 runs (164 atoms): 462 to 639 s each on 16 vCPUs (AMD EPYC)."]}